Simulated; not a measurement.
{"formula": "Cr2PaIO8", "space_group": "Cmmm", "property": "refractive index and optical absorption", "method": {"name": "r²SCAN by independent particles, moved to HSE06's gap, without excitons, local fields, phonons or spin–orbit coupling", "program": "dft", "known_error": "We have no test on magnets, and in our tests on 54 other crystals with direct gaps over 1.2 eV, it missed the refractive index measured below the gap by 3% on average."}, "notes": ["In a magnet one shift for all transitions is crude, and those within an ion's own shell, which colour many such crystals, are missing. If p, d or f levels of Pa and I form a band edge, spin–orbit coupling mixes them, which can brighten a weak or forbidden transition, though not one that parity forbids, and can shrink the spread between polarisations. r²SCAN misplaces the f levels of Pa, so the transitions from or to them are unreliable.", "Spin–orbit coupling, which is left out, narrows the band gap by an estimated 0.08 eV, and may move the onsets by as much.", "The onsets share the error of HSE06's gap. In our tests on 44 magnetic insulators of 3d metals, HSE06 missed the measured gap, mostly an edge of absorption, by 0.7 eV on average, and was usually too wide.", "The remaining notes are on the crystal's structure and ground state.", "Few compounds of Pa have been made, so a missing competing phase is likelier than usual.", "r²SCAN can choose the wrong magnetic order, or give one to a crystal that really has none."], "caution": "The crystal's structure or ground state is in some doubt; see the notes after the results.", "values": {"refractive_index_at_long_wavelengths": 2.46, "electronic_permittivity": 6.04, "refractive_index_at_589_nm": 2.61, "refractive_index_at_589_nm_by_polarisation": {"along a": 2.74, "along b": 2.45, "along c": 2.63}, "birefringence_at_long_wavelengths": 0.219, "birefringence_at_589_nm": 0.295, "abbe_number": 11, "onset_of_direct_absorption_at_1_per_μm_eV": 3.07, "onset_above_band_gap_eV": 0.46, "onset_of_direct_absorption_at_10_per_μm_eV": 3.33, "direct_absorption_at_589_nm_per_μm": 0, "efficiency_of_an_ideal_solar_cell_0.5_μm_thick_by_direct_absorption_percent": 3.1}, "structure": {"cell": {"a": 6.643, "b": 6.665, "c": 6.607}, "sites": [["Cr", "4k", 0, 0, 0.2577], ["Pa", "2b", 0.5, 0, 0], ["I", "2c", 0.5, 0, 0.5], ["O", "4g", 0.1825, 0, 0], ["O", "4h", 0.1851, 0, 0.5], ["O", "8n", 0, 0.2955, 0.2597]], "relaxed_in": "r²SCAN", "starting_structure": "a calculated one from the Alexandria database"}, "ground_state": {"method": "r²SCAN", "program": "dft", "energy_above_hull_meV_per_atom": 204, "magnetic_order": "antiferromagnetic"}, "notes_on_the_results": {"notes": ["Every transition is moved up by 0.95 eV, which makes the least direct gap 3.02 eV, as in HSE06. The band gap in HSE06 is 2.61 eV, and without phonons nothing is absorbed between the two.", "The transition across r²SCAN's least direct gap is forbidden or nearly so: its Kane energy 2|p|²/m is under 0.01 eV. The first transition at that point whose mean Kane energy is 1 eV or more lies 2.25 eV higher.", "Some polarisation reaches 1 per μm at 3.02 eV, and at 3.25 eV all of them do, a spread of 0.22 eV. By axis, it is first reached at 3.21 eV along a, 3.02 eV along b and 3.25 eV along c.", "Up to 10 eV, the mean ε₂, smoothed by 0.1 eV, has peaks of 4.8 at 3.6 eV, 4.8 at 4.4 eV, 7.5 at 5.9 eV and 8.0 at 6.9 eV.", "Sunlight (AM1.5G) offers 4.9 mA/cm² above the band gap of 2.61 eV, of which a film 500 nm thick on a mirror, with no reflection at its front, absorbs 1.5 by direct transitions. With only the radiative loss of a perfect absorber with that gap, a film's efficiency would be 3.1%. With so indirect a gap a real film also absorbs with a phonon's help, as silicon does, and could be far more efficient.", "The remaining notes are on the crystal's structure and ground state.", "Without a U, the gap in r²SCAN of a compound with moments on an open d shell can be several times too narrow."]}, "run_times": {"this_property": ["HSE06 single point with band energies, 2 runs (24 atoms, 36 k-points, spin-polarised): 5.6 min (bands at 1 k-point) and 9.8 min (bands at 6 k-points) on 16 vCPUs (Intel Xeon).", "r²SCAN single point with independent-particle optics, 2 runs (24 atoms, 128 k-points, spin-polarised): 58 s (1 k-point for the optics, 78 empty bands) and 21 min (110 empty bands, k·p interpolation between the k-points) on 16 vCPUs (Intel Xeon).", "Together these used 10 vCPU-hours."]}}